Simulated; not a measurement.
{"formula": "CaY3Bi4", "space_group": "P2/c", "property": "relaxed structure and formation energy", "method": {"name": "r²SCAN+rVV10", "program": "dft"}, "notes": ["A learned potential took the relaxation's first steps, and DFT finished it. No distortion of lower symmetry was looked for, except any that an order of spins or orbitals brings, so the crystal may be unstable against one.", "The values with spin–orbit coupling rest on a further run, with no atom moved. All the others leave it out.", "The hull is built from a list of measured and predicted phases of these elements, in the same method. Most of those were relaxed by a learned potential and then loosely by DFT, which in a few left the potential's cell as it was.", "In our tests the cohesive energies of 22 transition metals missed by 0.4 eV per atom on average, and a compound carries its elements' errors in proportion.", "Without spin–orbit coupling, which lowers free atoms of Tl, Pb, Bi and Po, the cohesive energy is too high.", "The states at the Fermi level are averaged over about 0.1 eV.", "A label such as Y1 counts that element's sites, in the structure's order.", "The formation energy is relative to fcc Ca, hcp Y (ferromagnetic in r²SCAN+rVV10, unlike the real metal; the moments lower that metal by about 40 meV per Y atom) and rhombohedral Bi.", "Our list of phases has no other structure of this formula, so none was compared."], "values": {"formation_energy_eV_per_atom": -1.059, "energy_above_hull_meV_per_atom": 31, "cohesive_energy_eV_per_atom": 4.24, "band_gap_eV": 0.0, "states_at_fermi_level_per_eV_per_atom": 0.31, "unenhanced_sommerfeld_coefficient_mJ_per_K2_per_mol_of_atoms": 0.73, "density_g_per_cm3": 7.48, "volume_Å3_per_atom": 31.72, "magnetic_order": "none", "formation_energy_with_spin_orbit_eV_per_atom": -1.065, "band_gap_with_spin_orbit_eV": 0.0, "states_at_fermi_level_with_spin_orbit_per_eV_per_atom": 0.31, "dimensions_of_bonding": 3, "is_polar": false, "nearest_neighbours_Å": {"Y–Bi": 3.12, "Ca–Bi": 3.19}, "neighbours": {"Ca": "6 Bi (2 at 3.19 and 4 at 3.21 Å) [octahedron]", "Y1": "6 Bi (2 at 3.15, 2 at 3.16 and 2 at 3.17 Å) [octahedron]", "Y2": "6 Bi (2 at 3.12, 2 at 3.14 and 2 at 3.17 Å) [octahedron]", "Y3": "6 Bi (2 at 3.13, 2 at 3.16 and 2 at 3.18 Å) [octahedron]", "Bi1": "5 Y at 3.14 to 3.18 Å and 1 Ca at 3.21 Å", "Bi2": "4 Y at 3.12 to 3.16 Å and 2 Ca at 3.19 and 3.21 Å"}, "lowest_mixture_of_other_formulas": [{"formula": "YBi", "space_group": "Fm-3m", "share_of_atoms": 0.75, "formation_energy_eV_per_atom": -1.141, "structure_is_from": "the Materials Project"}, {"formula": "Ca11Bi10", "space_group": "I4/mmm", "share_of_atoms": 0.219, "formation_energy_eV_per_atom": -0.98, "structure_is_from": "the Materials Project"}, {"formula": "CaBi2", "space_group": "Cmcm", "share_of_atoms": 0.031, "formation_energy_eV_per_atom": -0.641, "structure_is_from": "the Materials Project"}], "energy_above_that_mixture_meV_per_atom": 31}, "structure": {"cell": {"a": 7.776, "b": 8.96, "c": 7.73, "beta": 109.52}, "sites": [["Ca", "2e", 0, 0.1232, 0.25], ["Y", "2e", 0, 0.6263, 0.25], ["Y", "2f", 0.5, 0.3746, 0.25], ["Y", "2f", 0.5, 0.8761, 0.25], ["Bi", "4g", 0.2515, 0.3776, 0.5024], ["Bi", "4g", 0.2559, 0.1283, 0.9997]], "relaxed_in": "r²SCAN+rVV10", "before_relaxation": {"source": "a calculated one from the Alexandria database", "space_group": "P2/c", "cell": {"a": 7.838, "b": 9.045, "c": 7.8, "beta": 109.48}, "sites": [["Ca", "2e", 0, 0.1234, 0.25], ["Y", "2e", 0, 0.6262, 0.25], ["Y", "2f", 0.5, 0.3746, 0.25], ["Y", "2f", 0.5, 0.8763, 0.25], ["Bi", "4g", 0.2515, 0.3779, 0.5027], ["Bi", "4g", 0.2561, 0.1288, 0.9994]]}}, "notes_on_the_results": {"notes": ["No lower state came from starting with parallel spins."], "on_the_method": {"known_error": "On compounds with a large volume per atom in our tests, it missed measured formation enthalpies by 0.06 eV per atom and volumes by 1.7% on average. Its competing phases and elements may have used any of our builds. Put on one zero, their energies agreed within 0.13 meV per atom in nine of ten, but about one magnetic run in fifty ended in another state."}}, "run_times": {"relaxation_and_ground_state": ["The learned potential PET-MAD, first guess at the structure, which DFT may not use (16 atoms): 9 s on 4 vCPUs (Intel Xeon).", "r²SCAN+rVV10 single point, 5 runs (16 atoms): from 4 s (60 k-points, light settings) to 26 s (192 k-points) on 16 vCPUs, summing to 55 s.", "r²SCAN+rVV10 relaxation (16 atoms, 72 k-points, 4 steps): 8 s on 16 vCPUs (AMD EPYC).", "r²SCAN+rVV10 single point with band energies (16 atoms, 5×5×5 k-mesh, bands at 154 k-points): 16 s on 16 vCPUs (AMD EPYC).", "r²SCAN+rVV10 single point with density of states (16 atoms, 40 k-points, 320-point k-mesh for the density of states): 25 s on 16 vCPUs (Intel Xeon).", "r²SCAN+rVV10+SOC single point with density of states (16 atoms, 40 k-points, 320-point k-mesh for the density of states): 87 s on 16 vCPUs (Intel Xeon).", "Together these used 52 vCPU-minutes."]}}